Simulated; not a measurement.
{"formula": "Rb3Ca(AsO4)2", "space_group": "C2/m", "property": "effective masses", "method": {"name": "r²SCAN without spin–orbit coupling or phonons, as the bare bands' conductivity masses, averaged over each edge's carriers at 300 K", "program": "The DFT code and BoltzTraP2 26.3.1"}, "notes": ["A carrier's mass is the harmonic mean over directions.", "The distance to the next band is the least at one k-point, among the states within 0.1 eV of the edge.", "A density-of-states mass is that of one band with both spins which would hold as many carriers.", "The moments are held in their order, which a real crystal may have lost at 300 K. Another order, even of nearly the same energy, can halve or double a heavy mass.", "Coordinates of k are in the reciprocal axes of the conventional cell.", "The remaining notes are on the crystal's structure and ground state.", "Where the moments lie on non-metals, the gap in r²SCAN can be far narrower than a hybrid functional's.", "r²SCAN can choose the wrong magnetic order, or give one to a crystal that really has none."], "caution": "Some of these results are doubtful; see the notes after them.", "values": {"electron_mass_mₑ": 4.7, "electron_masses_by_direction_mₑ": {"at 3° from [101]": 1.9, "along b": 16, "at 20° from [10−1]": 18}, "electron_density_of_states_mass_mₑ": 3.8, "effective_density_of_conduction_states_at_300_K_per_cm3": 1.8e+20, "conduction_bottom_at": "zone-boundary point k = (1, 0, −0.5)", "distance_to_the_next_conduction_band_of_its_spin_eV": 3.94, "distance_to_the_conduction_bottom_of_the_other_spin_eV": 3.53, "hole_mass_mₑ": 4.6, "hole_masses_by_direction_mₑ": {"at 2° from a": 3.1, "along b": 3.8, "at 2° from the normal to the ab plane": 14}, "hole_density_of_states_mass_mₑ": 5.8, "effective_density_of_valence_states_at_300_K_per_cm3": 3.5e+20, "valence_top_at": "zone-boundary point k = (0, 0, 0.5)", "distance_to_the_next_valence_band_of_its_spin_eV": 0.01, "distance_to_the_valence_top_of_the_other_spin_eV": 0.02}, "structure": {"cell": {"a": 10.397, "b": 5.985, "c": 7.746, "beta": 97.89}, "sites": [["Rb", "2a", 0, 0, 0], ["Rb", "4i", 0.3245, 0, 0.31], ["Ca", "2c", 0, 0, 0.5], ["As", "4i", 0.353, 0, 0.7517], ["O", "4i", 0.1895, 0, 0.7091], ["O", "4i", 0.388, 0, 0.9756], ["O", "8j", 0.0851, 0.269, 0.3302]], "relaxed_in": "r²SCAN", "starting_structure": "a calculated one, made by putting other elements into a structure from the Materials Project or the Crystallography Open Database and relaxing it with the learned potential PET-OMat"}, "ground_state": {"method": "r²SCAN", "program": "dft", "energy_above_hull_meV_per_atom": 38, "magnetic_order": "ferromagnetic", "kind_of_order_is_decided_in_this_method": false}, "notes_on_the_results": {"notes": ["HSE06 puts the valence top at Γ, so the holes' masses may differ from these.", "The gap of these bands, 1.34 eV, is well under HSE06's, 2.46, so their edges may be other states than the real ones, or have other shapes.", "The remaining notes are on the crystal's structure and ground state.", "The magnetic order is undecided, since the lowest states are too close to rank with confidence.", "The gap depends on the order: in r²SCAN and on the same k-points, another state, with opposed spins and no net moment, has a gap that is 0.06 eV wider."], "on_the_method": {"known_error": "We have no test on magnets or on bands as narrow as its electrons' and holes', whose masses depend strongly on the functional, and whose real carriers often hop as small polarons."}}, "run_times": {"this_property": ["r²SCAN single point with band energies, 5 runs (14 atoms, 196 k-points, spin-polarised): from 11 s (bands at 133 k-points) to 38 s (bands at 293 k-points) on 16 vCPUs, summing to 1.9 min.", "BoltzTraP2, band interpolation and Boltzmann transport (14 atoms, 13 bands, 455 irreducible k-points): 7 s on 4 vCPUs (AMD EPYC).", "Together these used 31 vCPU-minutes."]}}